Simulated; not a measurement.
{"formula": "PuHCl3", "space_group": "P-1", "property": "refractive index and optical absorption", "method": {"name": "r²SCAN+rVV10 by independent particles, moved to HSE06's gap, without excitons, local fields, phonons or spin–orbit coupling", "program": "dft", "known_error": "We have no test on magnets, and in our tests on 54 other crystals with direct gaps over 1.2 eV, it missed the refractive index measured below the gap by 3% on average."}, "notes": ["Spin–orbit coupling, which is left out, splits a partly filled f shell, and may change the gap and this spectrum markedly.", "The onsets share the error of HSE06's gap. We have no test on such magnets, and in our tests on four magnetic dioxides of actinides HSE06 missed the measured gap by 0.3 eV on average.", "Coordinates of k are in the reciprocal axes of the conventional cell.", "The remaining notes are on the crystal's structure and ground state.", "A partly filled 5f shell has several states in r²SCAN, and a calculation can end in one that is up to 0.1 eV per atom above the lowest, with another gap and another ranking of the magnetic orders. An order of the 5f electrons can distort a crystal far more here than it really does: in our tests it strained a cubic one by 3.5%.", "r²SCAN puts the filled 5f levels of plutonium too high and the empty ones too low, so the real gap may be much wider than r²SCAN's, as it was by 1.5 to 2 eV in our tests of three dioxides.", "With spin–orbit coupling a gap in r²SCAN+rVV10 is usually too narrow, so it needn't be nearer the real one than the gap without.", "r²SCAN+rVV10 can choose the wrong magnetic order, or give one to a crystal that really has none."], "caution": "Some of these results are doubtful; see the notes after them.", "values": {"refractive_index_at_long_wavelengths": 1.81, "electronic_permittivity": 3.28, "refractive_index_at_589_nm": 1.84, "refractive_index_at_589_nm_by_polarisation": {"at 18° from b": 1.82, "at 30° from a": 1.83, "at 14° from c": 1.88}, "birefringence_at_long_wavelengths": 0.053, "birefringence_at_589_nm": 0.062, "abbe_number": 30, "onset_of_direct_absorption_at_1_per_μm_eV": 3.31, "onset_above_band_gap_eV": 0.08, "onset_of_direct_absorption_at_10_per_μm_eV": 5.75, "direct_absorption_at_589_nm_per_μm": 0, "efficiency_of_an_ideal_solar_cell_0.5_μm_thick_by_direct_absorption_percent": 2.2}, "structure": {"cell": {"a": 5.428, "b": 6.764, "c": 13.082, "alpha": 85.1, "beta": 86.17, "gamma": 76.21}, "sites": [["Pu", "2i", 0.1835, 0.2457, 0.4141], ["Pu", "2i", 0.3161, 0.2535, 0.0885], ["H", "2i", 0.0101, 0.5413, 0.1847], ["H", "2i", 0.0838, 0.5208, 0.8232], ["Cl", "2i", 0.0915, 0.0582, 0.2494], ["Cl", "2i", 0.1404, 0.378, 0.608], ["Cl", "2i", 0.2113, 0.6559, 0.9875], ["Cl", "2i", 0.2947, 0.8509, 0.5173], ["Cl", "2i", 0.3481, 0.1158, 0.8948], ["Cl", "2i", 0.462, 0.4032, 0.2579]], "relaxed_in": "r²SCAN+rVV10", "starting_structure": "a calculated one from the Alexandria database"}, "ground_state": {"method": "r²SCAN+rVV10", "program": "dft", "energy_above_hull_meV_per_atom": 56, "magnetic_order": "ferromagnetic", "kind_of_order_is_decided_in_this_method": false}, "notes_on_the_results": {"notes": ["Every transition is moved up by 2.49 eV, which makes the least direct gap 3.24 eV, as in HSE06. That is also its band gap, to within 0.02 eV.", "The transition across r²SCAN+rVV10's least direct gap, at the zone-boundary point k = (0, 0.5, 0.5), is forbidden or nearly so: its Kane energy 2|p|²/m is under 0.01 eV. No transition at that point up to 3.0 eV higher has a mean Kane energy of 1 eV.", "Some polarisation reaches 1 per μm at 3.29 eV, and at 3.39 eV all of them do, a spread of 0.11 eV. The first polarisation lies at 41° from a and the last at 16° from b, 84° apart.", "Up to 10 eV, the mean ε₂, smoothed by 0.1 eV, has peaks of 0.50 at 3.5 eV and 1.6 at 6.3 eV.", "The shift exceeds the gap that it corrects, so the strength of the absorption near the edge is uncertain. Where that absorption is strong, the index is uncertain too, even at long wavelengths. In a magnet one shift for all transitions is crude, and those within an ion's own shell, which colour many such crystals, are missing. With Pu, spin–orbit coupling could lower the edge by anything from almost nothing to about 1.2 eV, and no value from this spectrum is corrected for that. If p, d or f levels of Pu form a band edge, spin–orbit coupling mixes them, which can brighten a weak or forbidden transition, though not one that parity forbids, and can shrink the spread between polarisations. r²SCAN+rVV10 misplaces the f levels of Pu, so the transitions from or to them are unreliable.", "The remaining notes are on the crystal's structure and ground state.", "The crystal's relaxation moved far from the starting structure.", "The crystal's relaxation began in space group P2/c with 20 atoms in the primitive cell, and didn't keep that symmetry.", "The ground state's moments on plutonium are the spins alone, without the orbital moments that spin–orbit coupling brings. The real moments on plutonium, and their order, may be quite different, or they may vanish.", "The magnetic order is undecided, since an order that lay near or below parallel spins in rougher runs has no final run on this structure."]}, "run_times": {"this_property": ["HSE06 single point with band energies, 2 runs (20 atoms, 18 k-points, bands at 8 k-points, spin-polarised): 17 to 26 min each on 16 vCPUs (AMD EPYC).", "PBEsol+U single point, 2 runs (20 atoms, 6 k-points, spin-polarised): 12 to 80 s each on 4 vCPUs (AMD EPYC).", "PBEsol+U search for the lowest filling of the orbitals (20 atoms, 6 k-points, spin-polarised, light settings): 69 s on 4 vCPUs (AMD EPYC).", "r²SCAN+rVV10 single point with independent-particle optics, with its SCF unconverged (20 atoms, 72 k-points, 134 empty bands, spin-polarised): 4.6 min on 16 vCPUs (AMD EPYC).", "r²SCAN+rVV10 single point with independent-particle optics (20 atoms, 72 k-points, 134 empty bands, k·p interpolation between the k-points, spin-polarised): 8.0 min on 32 vCPUs (AMD EPYC).", "r²SCAN+rVV10 single point with independent-particle optics (20 atoms, 72 k-points, 1 k-point for the optics, 78 empty bands, spin-polarised): 6.4 min on 16 vCPUs (AMD EPYC).", "Together these used 19 vCPU-hours."]}}